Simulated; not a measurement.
{"property": "capture of carriers at a defect's level", "host": "β-Ga₂O₃", "formula": "Ga2O3", "space_group": "C2/m", "defect": "F on a site of O next to N on a site of O", "symbol": "F_O–N_O", "level": "(+3/+2)", "lies_on": "site 1 of O's 3 kinds (3 Ga at a mean 1.91 Å in the crystal) and site 2 of O's 3 kinds (4 Ga at a mean 2.01 Å in the crystal)", "method": "Every value is calculated by DFT, and not measured, in our plane-wave PAW DFT code. Each is under its method's name: the screened hybrid HSE06; DD-r²SCAN, which is r²SCAN with a share of 1/ε∞ = 0.265 of unscreened exact exchange; the middle-range hybrid HISS; or plain r²SCAN, whose gap is too narrow. The cell has 170 sites, on r²SCAN's lattice, with one mean-value k-point and smooth cutoffs centred on 510 eV (HSE06 and HISS) and 570 eV (DD-r²SCAN and r²SCAN). Each charge's start came from a search of many sites, shapes and spins in r²SCAN and HSE06, on an earlier build. HSE06 relaxed those starts. To find two states that a downhill path joins, one charge's structure is then given the other charge and relaxed. Each method relaxed both states at those spins, and followed each along the line through the minima, with closed shells kept unpolarised. Lower electronic states were searched for at both minima's structures, and not at the other points. The points take a looser SCF tolerance than the default, which moved a test's energy by under 0.2 meV. Where the carrier leaves its orbital on the defect, the difference of the two curves is extended as a straight line. Levels have Kumagai and Oba's correction (Phys. Rev. B 89, 195205), and count from that method's own band edges. The ions beyond the cell are added, as a second vibration that a point charge displaces, to the relaxation energies, Huang–Rhys factors, light, barriers and cross-sections. Cross-sections follow Alkauskas, Yan and Van de Walle (Phys. Rev. B 90, 075202), on each method's anharmonic curves. All take HSE06's electron–phonon coupling with the bands within 26 meV of the edge, uncorrected for the cell's charge, and a point charge's Sommerfeld factor at HSE06's harmonic mean mass. That analysis is by our own code. There is no spin–orbit coupling, dispersion term, vibrational entropy or narrowing of the gap by vibrations.", "lab_check": {"result": "This kind missed most of the marks that were set before it was compared with measurements. Only its levels passed. The figures are HSE06's, mostly for Si, Ge and GaN, and no gate oxide or silicon nitride was checked.", "levels": "Passed in HSE06 and DD-r²SCAN, and missed in the other two. 55 of 57 were found, and missed by 0.13 eV on average (10% of the gap), and by up to 0.67. DD-r²SCAN's missed by 0.13, HISS's by 0.18 and r²SCAN's by 0.28. Differences within a host missed by 0.14 eV, which is 90% of their mean size, though those over 0.2 eV had the right sign in 93% of pairs. The only three in oxides (Ga₂O₃ and ZnO) were all about 0.4 eV too shallow (34 to 71% of their depth). HSE06's gaps of GaN and AlN are 8% too narrow, and the other hybrids' 5 to 16% too wide. Oxides' gaps may be further off.", "relaxation_energies": "Missed. 20 were too large by 0.17 eV on average (53% of the measured mean), as an offset and not a factor, and the other hybrids' were larger still. In GaN about 0.07 eV of that comes from how the measured ones are defined. Changes within a host were good to 28%, and those over 0.1 eV had the right sign in 96% of pairs. Ten phonon energies were 37% too low, largely as they leave out the ions beyond the cell.", "light": "Missed. All 16 energies were too low, by 0.45 eV on average (17%; DD-r²SCAN's missed by 12% and HISS's by 11%) and by up to 1.3 in ZnO, though changes over 0.2 eV within a host all had the right sign. Ten widths in GaN were within 11% on average, but their order was unreliable.", "cross_sections": "Missed badly. 30 of 44 got a value. The 16 that release under three times their relaxation energy were off by a median factor of 10, and by up to 10⁵. The other 14 were off by a median factor of about 6,000, and by up to 10¹⁰ or more, nearly all too low, as were all 7 at attractive centres.", "barriers": "Missed. The cross-sections' own had a value for only 11, which missed by 0.02 eV on average, or as much as their size. Of the 16 classical barriers on the curves, 8 were under 0.1 eV, and the rest were 0.12 to 2.3 eV. So a high barrier or a small cross-section here doesn't show that the real capture is slow."}, "known_error": "A random sample, of 69 levels of 25 defects, was repeated in HSE06 in a cell about twice as large, at one k-point. In gaps over 2 eV the levels moved by 0.3% of the gap on average, the relaxation energies by 1.5% of their mean and the barriers by 5% of theirs. In narrower gaps those were 1.3%, 7% and 27%, the last mostly in a few cases. Cross-sections typically moved under twofold, but at worst by over 10⁵ (in Ge). By the later, fuller set of those repeats, about one in nine distances between the minima, and one in seven Huang–Rhys factors, moved by 10% or more. Searching 26 crossings in all coordinates changed their barriers by about 20% of their mean, and lowered 5 by over 0.1 eV. In a small cell, VASP's HSE06 repeated 172 sums of the two relaxation energies to 0.3% of their mean in the wider gaps, and to 0.5% in the narrower. In one more it ended in another electronic state, and was 55% higher. A barrier that rests on an extended curve is rough. Searching 61 defects again, with three times the random moves, found a lower state at 7 of their 183 stable charges (4%).", "definitions": "Q is the mass-weighted distance along the straight line from the higher charge's minimum (x = 0) to the lower's (x = 1). A charge's relaxation energy is its energy at the other's structure above its own minimum. Its phonon energy is from the cell's curvature along Q about that minimum, and its Huang–Rhys factor counts the phonons in its relaxation. A barrier on the curves is the least classical energy at which the two states meet, with the carrier at its band's edge. Tunnelling or a crossing off the line can make a real activation energy far lower, and a repulsive centre's field adds to it. Marcus's is (released − λ)²/4λ, for the mean relaxation energy λ, where the two are within twofold. A capture is inverted if it releases more than the final charge's relaxation energy. Light's energies are vertical ones, between the level and that band's edge. They're given where they lie in the gap and both charges keep the carrier on the defect, and don't show that it glows. A width is at half height, for a Gaussian. It takes one vibration along the line for all those in the cell, and so is narrower than they would give wherever soft and stiff ones both take part. A cross-section is for direct capture by many phonons alone, into one final structure, and is the coefficient over √(3kT/m), with the density-of-states mass. It leaves out capture through excited or hydrogen-like states, other vibrations, Auger capture and light, so a real one can be far larger. The carrier is taken to be in its band, though many oxides trap holes by themselves. A host's atom between the sites, with an empty site beside it, has sometimes just swung aside by about 1 Å, with its bonds whole. A small v is a vacancy.", "notes_with_values_in_HSE06_unless_they_name_another_method": ["In this host HSE06 traps a hole with no defect, about 0.24 eV from its band's edge. So a defect binds one only by as much as its level is deeper than that.", "Some of these results are doubtful; see the notes after them."], "band_gap_eV": {"HSE06": 4.21, "DD-r²SCAN": 5.54, "HISS": 5.39, "r²SCAN": 3.02}, "level_above_valence_band_eV": {"HSE06": 1.49, "DD-r²SCAN": 2.31, "HISS": 2.25, "r²SCAN": 0.58}, "distance_between_the_minima_u½Å": {"HSE06": 4.0, "DD-r²SCAN": 3.84, "HISS": 3.56, "r²SCAN": 4.13}, "longest_move_of_an_atom_Å": {"HSE06": 0.45, "DD-r²SCAN": 0.44, "HISS": 0.37, "r²SCAN": 0.5}, "part_of_each_relaxation_energy_from_ions_beyond_the_cell_eV": 0.3, "states": [{"charge": 3, "net_spin_μB": 1, "structure_in_HSE06": "One F lies on a 3-fold site of O, with 2 Ga at 1.90 to 2.04 Å. One N lies between the sites, with 1 O at 1.36 Å and 2 Ga at 1.93 to 2.06 Å. A 4-fold site of O is empty, 3.06 Å from the F and 1.43 Å from the N. Those two atoms are 2.56 Å apart. Of the host's other atoms, these have drawn apart: Ga–O from 1.94 to 2.53 Å.", "relaxation_is_a_rough_one_from_an_extended_curve_in": "r²SCAN", "relaxation_energy_eV": {"HSE06": 1.84, "DD-r²SCAN": 1.92, "HISS": 1.82, "r²SCAN": 1.62}, "phonon_energy_meV": {"HSE06": 30, "DD-r²SCAN": 32, "HISS": 33, "r²SCAN": 30}, "Huang_Rhys_factor": {"HSE06": 55.0, "DD-r²SCAN": 55.0, "HISS": 51.0, "r²SCAN": 48.0}}, {"charge": 2, "net_spin_μB": 0, "structure_in_HSE06": "One F lies on a 3-fold site of O, with 2 Ga at 1.90 to 2.05 Å. One N lies between the sites, with 1 O at 1.54 Å and 2 Ga at 1.87 to 1.93 Å. A 4-fold site of O is empty, 3.04 Å from the F and 1.08 Å from the N. Those two atoms are 2.83 Å apart.", "relaxation_energy_eV": {"HSE06": 1.53, "DD-r²SCAN": 1.57, "HISS": 1.56, "r²SCAN": 1.49}, "phonon_energy_meV": {"HSE06": 27, "DD-r²SCAN": 28, "HISS": 29, "r²SCAN": 27}, "Huang_Rhys_factor": {"HSE06": 50.0, "DD-r²SCAN": 50.0, "HISS": 47.0, "r²SCAN": 49.0}}], "electron_capture": {"reaction": "F_O–N_O(+3) + e⁻ → F_O–N_O(+2)", "centre": "attractive", "energy_released_eV": {"HSE06": 2.71, "DD-r²SCAN": 3.23, "HISS": 3.14, "r²SCAN": 2.44}, "Marcus's_barrier_eV": {"HSE06": 0.16, "DD-r²SCAN": 0.32, "HISS": 0.31, "r²SCAN": 0.13}, "emitted_light_eV": {"HSE06": 1.18, "DD-r²SCAN": 1.67, "HISS": 1.58, "r²SCAN": 0.95}, "its_width_at_0_K_eV": {"HSE06": 0.52, "DD-r²SCAN": 0.54, "HISS": 0.56, "r²SCAN": 0.51}, "absorbed_light_that_frees_the_carrier_eV": {"DD-r²SCAN": 5.15, "HISS": 4.97}, "doubts_on_the_cross_section": "An attractive centre often captures much faster through its hydrogen-like states.", "direct_multiphonon_cross_section_at_300_K_cm²": {"HSE06": 6.9e-18, "DD-r²SCAN": 7.4e-21, "HISS": 6.4e-20, "r²SCAN": 7.6e-17}, "its_range_among_the_hybrids_in_decades": 3.0, "in_HSE06": {"coupling_eV_per_u½Å": 0.0073, "coupling_taken_at": "F_O–N_O(+2)", "Sommerfeld_factor_at_300_K": 23.0, "coefficient_at_300_K_cm³_per_s": 1.6e-10, "cross_section_cm²": {"150 K": 2.6e-18, "450 K": 2.1e-17}, "its_activation_energy_near_300_K_eV": 0.06}}, "hole_capture": {"reaction": "F_O–N_O(+2) + h⁺ → F_O–N_O(+3)", "centre": "repulsive", "energy_released_eV": {"HSE06": 1.49, "DD-r²SCAN": 2.31, "HISS": 2.25, "r²SCAN": 0.58}, "barrier_rests_on_an_extended_curve_in": "DD-r²SCAN", "barrier_on_the_curves_eV": {"HSE06": 0.02, "DD-r²SCAN": 0.02, "HISS": 0.02}, "Marcus's_barrier_eV": {"HSE06": 0.01, "DD-r²SCAN": 0.05, "HISS": 0.05, "r²SCAN": 0.15}, "emitted_light_eV": {"DD-r²SCAN": 0.39, "HISS": 0.42}, "absorbed_light_that_frees_the_carrier_eV": {"HSE06": 3.03, "DD-r²SCAN": 3.88, "HISS": 3.81, "r²SCAN": 2.07}, "doubts_on_the_cross_section": "A point charge overstates the repulsion of so heavy or weakly screened a carrier.", "direct_multiphonon_cross_section_at_300_K_cm²": {"HSE06": 6.6e-24, "DD-r²SCAN": 7.3e-24, "HISS": 5.7e-24, "r²SCAN": "under 1e-24"}, "its_range_among_the_hybrids_in_decades": 0.1, "in_HSE06": {"coupling_eV_per_u½Å": 0.0094, "coupling_taken_at": "F_O–N_O(+3)", "Sommerfeld_factor_at_300_K": 2.8e-09, "coefficient_at_300_K_cm³_per_s": 4e-17, "cross_section_cm²": {"150 K": "under 1e-24", "450 K": 1e-22}, "its_activation_energy_near_300_K_eV": 0.19}}, "agreement_between_methods": {"the_level_lies": {"in the gap's lower half": "HSE06, DD-r²SCAN, HISS and r²SCAN"}, "the_lower_barrier_on_the_curves_is": {"the hole's": "HSE06, DD-r²SCAN, HISS and r²SCAN"}, "the_electron's_capture_is": {"inverted": "HSE06, DD-r²SCAN, HISS and r²SCAN"}, "the_hole's_capture_is": {"not inverted": "HSE06 and r²SCAN", "inverted": "DD-r²SCAN and HISS"}, "range_of_λ_among_the_hybrids_as_percent_of_its_mean": 3}, "atoms_in_HSE06": {"orbital_that_takes_the_carrier": "By Löwdin's projections at x = 0.5 and one k-point, which can make like atoms differ, it has 66% on N1 (mostly p) and 12% on O1 (mostly p), and 1% on the half of the atoms that is furthest from the defect.", "bonds_and_near_distances_that_change_most_Å_from_+3_to_+2": ["Ga6–N1 3.045 → 2.376", "O1–Ga7 2.252 → 2.053", "O1–N1 1.359 → 1.536", "O3–Ga8 2.163 → 2.029", "Ga3–N1 2.063 → 1.932", "O4–Ga6 1.835 → 1.915"], "columns": "atom | place at x = 0, in Å from the defect's middle | move to x = 1, in Å | moments at x = 0 and 1, in μB | Bader charges likewise", "nearest_atoms": ["F1 | -0.81 1.33 -0.94 | -0.01 -0.02 0.02 | 0.02 0.00 | -0.80 -0.81", "N1 | 0.08 -0.92 -0.11 | 0.19 -0.08 0.39 | 0.67 0.00 | -0.47 -0.93", "O1 | -0.45 -1.94 -0.84 | 0.00 -0.05 0.19 | 0.17 0.00 | -0.83 -0.95", "Ga1 | -1.30 1.17 -2.77 | -0.01 -0.01 0.02 | 0.00 0.00 | 2.02 2.01", "Ga2 | -1.50 -0.41 0.87 | 0.08 -0.01 -0.05 | 0.02 0.00 | 1.94 1.96", "Ga3 | 2.06 -0.49 -0.49 | -0.06 -0.01 0.07 | 0.01 0.00 | 1.92 1.92", "Ga4 | -1.18 2.79 0.44 | -0.01 -0.01 0.02 | 0.00 0.00 | 2.07 2.07", "Ga5 | 0.55 1.29 2.63 | -0.01 0.00 -0.01 | 0.00 0.00 | 2.01 2.01", "Ga6 | 0.56 -2.12 2.65 | -0.01 0.07 -0.25 | 0.01 0.00 | 2.01 2.01", "O2 | 0.28 -0.41 3.50 | -0.01 0.01 -0.04 | 0.00 0.00 | -1.33 -1.33", "O3 | 0.70 -3.44 1.10 | 0.04 -0.14 -0.01 | 0.01 0.00 | -1.33 -1.34", "Ga7 | -1.17 -3.60 0.50 | 0.01 0.03 -0.05 | 0.01 0.00 | 2.04 2.05", "O4 | 0.19 -3.57 3.71 | 0.03 0.08 -0.09 | 0.00 0.00 | -1.33 -1.34", "Ga8 | 0.58 -5.07 2.51 | 0.00 0.03 -0.02 | 0.00 0.00 | 2.05 2.06"]}, "curves_in_HSE06": {"columns": "x | Q in u½Å | the cell's energy in eV above its own minimum, of F_O–N_O(+3) | of F_O–N_O(+2). Brackets mark a point that the curve leaves out, as one charge's electrons are changing their state there or before it, and a dash one that wasn't obtained.", "points": ["-1.22 | -4.89 | 2.581 | (5.531)", "-0.89 | -3.56 | 1.393 | 4.176", "-0.58 | -2.33 | 0.601 | 3.028", "-0.29 | -1.16 | 0.146 | 2.037", "0.00 | 0.00 | 0.000 | 1.236", "0.25 | 1.00 | 0.107 | 0.701", "0.50 | 2.00 | 0.415 | 0.316", "0.75 | 3.00 | 0.905 | 0.082", "1.00 | 4.00 | 1.542 | 0.000", "1.33 | 5.33 | (2.282) | 0.168", "1.61 | 6.45 | – | 0.661", "1.84 | 7.38 | – | 1.478", "2.05 | 8.19 | – | 2.692"]}, "host_crystal": {"primitive_cell_Å": ["0.0000 3.0398 0.0000", "-1.3888 0.0000 5.6410", "6.1283 -1.5199 0.0022"], "supercell_matrix": [[-2, -2, -1], [-4, 1, 0], [1, -1, -2]], "nearest_image_Å": 12.6, "means_over_directions_in_r²SCAN": {"optical_permittivity": 3.78, "static_permittivity": 11.0, "mean_longitudinal_optical_phonon_meV": 80}, "masses_of_one_band_and_valley_in_HSE06": {"electron": {"density_of_states": 0.27, "harmonic_mean": 0.27}, "hole": {"density_of_states": 3.7, "harmonic_mean": 3.6}}}, "notes_on_the_results": {"notes_with_values_in_HSE06_unless_they_name_another_method": ["In F_O–N_O(+3), N has left its site.", "F_O–N_O(+3) is never the lowest charge (a negative U), by at least 0.35 eV: +4 and +2 are equal at 0.67 eV from the valence band's edge, though their lowest states and its own aren't all on one kind of site.", "This F_O–N_O(+2) lies 1.18 eV above the lowest that was found at that charge, which lies on site 1 of O's 3 kinds (3 Ga at a mean 1.91 Å in the crystal) and site 3 of O's 3 kinds (3 Ga at a mean 1.87 Å in the crystal). The level between the two charges' lowest states, which needs a change of site, is at 0.31 eV from the valence band's edge.", "In F_O–N_O(+2), N has left its site.", "In the search for starts this pair at +3 and +2 lay above its separated parts at every Fermi level, so there it isn't bound, and would last only while they can't move."]}, "run_times": ["HSE06 relaxation and search for lower electronic states in our DFT code, 4 runs (170 atoms): 21 to 70 s each on one H100.", "HSE06 in our DFT code: both charges' relaxations, the points of both curves, and the searches for lower electronic states (170 atoms): 187 s on one H100.", "HSE06 relaxation of the perfect supercell, and band edges in the primitive cell, in our DFT code (170 atoms): 19 s on one H200.", "HSE06 electron–phonon couplings with the band edges in our DFT code (170 atoms): 160 s on one H100.", "DD-r²SCAN in our DFT code: both charges' relaxations, the points of both curves, and the searches for lower electronic states (170 atoms): 254 s on one H100.", "DD-r²SCAN relaxation of the perfect supercell, and band edges in the primitive cell, in our DFT code (170 atoms): 23 s on one H200.", "HISS in our DFT code: both charges' relaxations, the points of both curves, and the searches for lower electronic states (170 atoms): 241 s on one H100.", "HISS relaxation of the perfect supercell, and band edges in the primitive cell, in our DFT code (170 atoms): 51 s on one H200.", "r²SCAN in our DFT code: both charges' relaxations, the points of both curves, and the searches for lower electronic states (170 atoms): 1,255 s on 32 vCPUs (AMD EPYC 9755).", "r²SCAN relaxation of the perfect supercell, and band edges in the primitive cell, in our DFT code (170 atoms): 30 s on 32 vCPUs (AMD EPYC)."]}